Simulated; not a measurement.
{"what": "The passage of one N atom through monolayer 1H-WS₂ with two S vacancies, one in each face and as close as they can be.", "series": ["Non-metal atoms through monolayer 1H-WS₂ with two S vacancies, one in each face and as close as they can be (the atom changes)", "N atoms through openings in monolayer 1H-WS₂ (the opening changes)", "N atoms through sheets with two chalcogen vacancies, one in each face and as close as they can be (the sheet changes)"], "method": "Plane-wave PAW DFT in VASP 6.6.1, with Gaussian smearing of 0.01 eV, and a correction of the energy for the cell's dipole. Structures, and every value that names no other method, are from r²SCAN+rVV10 on Γ alone, at its own lattice constant. Structures, paths and vibrations are on quicker settings (450 eV, coarser grids and softer datasets), and the values under energies are single points at 500 eV. At each minimum and top the next lower total moment was tried too. So was the next higher, if the free guest and the empty sheet have that much, if moments were opposed, or if the gap for turning a spin was under 1.2 eV. Where a low-lying state had two or more unpaired electrons on separate atoms, one start with those opposed was tried as well. The values of HSE06+D3(BJ), rev-vdW-DF2, RPBE+D3(0) are single points at those structures, from r²SCAN+rVV10's lowest spin state and any of another total within 0.4 eV, and not their own minima or saddles. D3 is added by the library dftd3, with no three-body term. Each value under energies includes the change that r²SCAN+rVV10 gave on a shifted 2×2 k-mesh. The periodic cell is neutral, with one guest, and the sheet free-standing, with no substrate or field. Spin is collinear, with no spin–orbit coupling. Energies are static, with no zero-point or thermal terms, except where they say so.", "search": "The learned potential PET-MAD-S 1.6 proposed the structures: it dropped the atom on up to ten spots of each face (or of one, where they're alike) and put it at 16 random places in the sheet, all within 2.4 Å of the defect's middle, and relaxed 1 way through, of which 1 had its minima relaxed in DFT. The minima and tops given here were then relaxed in r²SCAN+rVV10, with every atom free and the cell fixed, by our own optimiser. A hop's images were roughly relaxed across it, each with a spring to its proposed place, and its saddle was then converged with no spring. A saddle's order was tested only in the guest's own vibrations. The atom was also dropped into the widest channel in r²SCAN+rVV10 itself, and straight over the potential's best landing if that lay within the sheet and no other drop had reached it. The path is the lowest over all those hops, which may be joined through copies by symmetry. Hops that looked far lower than the highest weren't climbed. No path was tried on which the atom stays behind in place of one of the sheet's, or carries one away, so a lower route may exist.", "lab_check": "This kind missed its only measured barrier: r²SCAN+rVV10 gives 4.2 eV for H through flat graphene, four times the 1.0 eV that one lab infers for it (Sun et al., arXiv:1912.09220), perhaps of another process. H's binding to graphene is within 3% of a value inferred from its lifetime on graphite, and Si's bond in graphene's vacancy within 4% of its imaged length. Six of seven observed sites or moments are right. The exception is H on h-BN, which is seen on B in a thin film, and here rests unbonded. Nothing is checked for the chalcogenides, or for a barrier at a defect.", "known_errors": "The search can miss a lower path or minimum. Two random cases that were searched again, harder and from another seed, gave the same within 1 meV, which is too few to say how often. The cell's size is still untested for atoms. The other functionals are at the main one's lattice constant, so part of their spread is strain. In graphene and h-BN, RPBE gains about 0.8 eV for each Å by which the sheet's bonds lengthen in all, which can be most of a low barrier, and rev-vdW-DF2 a third of that. ", "definitions": "A minimum counts if the guest has pulled none of the sheet's atoms from its place and lies within 3.2 Å of the defect's axis, or else only where no other was found. A landing is the lowest such one that an atom dropped from that side relaxed into, which can lie within the sheet, or any lower one on the paths at over 2.1 Å from the middle on that side, if the way from there has the same top, or one that it slides on into, over humps of under 0.1 eV. A barrier is the path's top over that landing, so it leaves out the energy to get away again afterwards. The binding energy is the free atom's and the empty sheet's, less that of the deepest minimum that counts, which needn't lie on the path. A height is over the sheet's middle plane, as that lies about the atom.", "empty_sheet": {"cell": "W27S52", "lattice_constant_A": 3.175, "faces_are_alike": true, "widest_straight_channel_radius_to_the_nuclei_A": 1.74, "cell_moment_muB": 0, "gap_between_the_cells_levels_at_Γ_eV": {"r²SCAN+rVV10": 1.37, "HSE06+D3(BJ)": 1.82}, "about": "It was relaxed from the lowest form that an earlier search, in our DFT code, had found from starts near the plain cut. One whose atoms have hopped to other sites could be lower.", "largest_move_as_the_opening_relaxed_A": 0.2}, "free_atom_moment_muB": {"r²SCAN+rVV10": 3.0, "HSE06+D3(BJ)": 3.0, "rev-vdW-DF2": 3.0, "RPBE+D3(0)": 3.0}, "outcome": "In r²SCAN+rVV10 the top lies 6.0 eV under the free atom, so the barrier and any rate are only those of moving between two bound sites, and not of getting free. From above the atom first stopped at a height of 3.1 Å, but a way with no hump of over 0.1 eV leads on from there to a minimum that is 6.24 eV lower, in r²SCAN+rVV10 on the quicker settings, if the spin changes freely. So that minimum is taken as the landing. In r²SCAN+rVV10 the opening holds the atom 5.5 eV more tightly than the perfect sheet's face does, so getting away costs more than passing.", "energies": {"barrier_from_above_eV": {"r²SCAN+rVV10": 0.35, "HSE06+D3(BJ)": 0.33, "rev-vdW-DF2": 0.37, "RPBE+D3(0)": 0.38}, "binding_energy_eV": {"r²SCAN+rVV10": 6.4, "HSE06+D3(BJ)": 6.6, "rev-vdW-DF2": 6.58, "RPBE+D3(0)": 6.2}, "top_over_the_free_atom_eV": {"r²SCAN+rVV10": -6.05, "HSE06+D3(BJ)": -6.27, "rev-vdW-DF2": -6.21, "RPBE+D3(0)": -5.82}, "deepest_minimum_over_half_a_molecule_of_N₂_eV": {"r²SCAN+rVV10": -1.62, "HSE06+D3(BJ)": -1.73, "rev-vdW-DF2": -1.47, "RPBE+D3(0)": -1.17}, "top_over_half_a_molecule_of_N₂_eV": {"r²SCAN+rVV10": -1.27, "HSE06+D3(BJ)": -1.4, "rev-vdW-DF2": -1.09, "RPBE+D3(0)": -0.79}, "deepest_minimum_over_an_adatom_on_the_perfect_sheet_eV": {"r²SCAN+rVV10": -5.49, "HSE06+D3(BJ)": -5.77, "rev-vdW-DF2": -5.34, "RPBE+D3(0)": -4.96}, "top_over_an_adatom_on_the_perfect_sheet_eV": {"r²SCAN+rVV10": -5.14, "HSE06+D3(BJ)": -5.44, "rev-vdW-DF2": -4.97, "RPBE+D3(0)": -4.58}}, "agreement": {"barrier_from_above": "The 4 functionals span 0.050 eV (14% of r²SCAN+rVV10's value), and agree on the sign.", "binding_energy": "The 4 functionals span 0.40 eV (6% of r²SCAN+rVV10's value), and agree on the sign.", "top_over_the_free_atom": "The 4 functionals span 0.45 eV (7% of r²SCAN+rVV10's value), and agree on the sign."}, "the_guest's_vibrations_per_cm": {"about": "Harmonic, and negative where imaginary. The sheet is held still, so the top's lowest, which is taken as the one along the path, can be real. Those under about 100, or 200 for H, are within the noise.", "at_the_landing_from_above": [447, 702, 711], "at_the_top": [-302, 705, 737]}, "what_zero_point_energy_would_add_to_the_barrier_eV": -0.03, "rates": {"about": "Passages a second of an atom at the upper landing, by harmonic transition-state theory with no tunnelling: the prefactor times exp(−barrier/kT). The prefactor has only the guest's own vibrations and zero-point energy, with the sheet held still and soft or imaginary modes taken as at least 50 cm⁻¹, so it's rough, by a factor of ten or more. It leaves out getting away on the far side, and the atom's leaving, pairing or etching the sheet by easier ways.", "at_25_C": {"log10_of_the_prefactor_per_s": 13.2, "log10_of_the_rate_per_s": {"r²SCAN+rVV10": 7.3, "HSE06+D3(BJ)": 7.6, "rev-vdW-DF2": 6.9, "RPBE+D3(0)": 6.8}, "spread_in_decades": 0.8}, "at_400_C": {"log10_of_the_prefactor_per_s": 13.1, "log10_of_the_rate_per_s": {"r²SCAN+rVV10": 10.5, "HSE06+D3(BJ)": 10.7, "rev-vdW-DF2": 10.4, "RPBE+D3(0)": 10.3}, "spread_in_decades": 0.4}}, "landing_from_above": {"height_A": 0.6, "nearest_neighbours_A": {"W": [1.94, 1.95, 1.95]}, "moment_in_the_guest's_paw_sphere_muB": 0.03, "guest_bader_charge_e": -1.38, "largest_move_of_a_sheet_atom_A": 0.26, "cell_moment_muB": {"r²SCAN+rVV10": 1.0, "HSE06+D3(BJ)": 1.0, "rev-vdW-DF2": 1.0, "RPBE+D3(0)": 1.0}, "gap_between_the_cells_levels_at_Γ_eV": {"r²SCAN+rVV10": 0.46, "HSE06+D3(BJ)": 0.93}}, "top_of_the_path": {"height_A": 0.0, "nearest_neighbours_A": {"W": [1.92, 1.92, 1.94]}, "moment_in_the_guest's_paw_sphere_muB": 0.05, "guest_bader_charge_e": -1.41, "largest_move_of_a_sheet_atom_A": 0.37, "sheet_bonds_opened": ["W–W from 2.83 to 3.39 Å", "W–W from 2.83 to 3.38 Å"], "cell_moment_muB": {"r²SCAN+rVV10": 1.0, "HSE06+D3(BJ)": 1.0, "rev-vdW-DF2": 1.0, "RPBE+D3(0)": 1.0}, "gap_between_the_cells_levels_at_Γ_eV": {"r²SCAN+rVV10": 0.3, "HSE06+D3(BJ)": 0.81}, "energy_of_deforming_the_sheet_alone_eV": 1.58}, "path": {"about": "From above to below, in r²SCAN+rVV10 on the quicker settings and the coarser mesh. Energies count from the landing from above, and the images' include the smearing's entropy. Images are only roughly relaxed, on springs, and can lie a few per cent over a saddle. Of two humps in a hop that mirror each other only one was climbed.", "steps": [{"minimum_eV": 0.0, "height_A": 0.6, "nearest_neighbours_A": {"W": [1.94, 1.95, 1.95]}}, {"hop": "climbed", "top_eV": 0.34, "images_height_A": [0.6, 0.31, -0.0, -0.31, -0.6], "images_eV": [0.0, 0.16, 0.34, 0.15, 0.0], "images_cell_moment_muB": [1.0, 1.0, 1.0, 1.0, 1.0]}, {"minimum_eV": 0.0, "height_A": -0.6, "nearest_neighbours_A": {"W": [1.94, 1.95, 1.95]}}], "crosses_this_far_from_the_axis_A": 0.1}, "structures": {"about": "Cartesian positions in Å, from r²SCAN+rVV10, of the guest and then of 24 of the sheet's atoms about its way.", "cell": [[14.286, 8.248, 0.0], [-14.286, 8.248, 0.0], [0.0, 0.0, 17.0]], "empty": ["W 3.12 -1.80 0.00", "W 1.42 0.82 0.00", "S 3.06 0.02 1.55", "S 3.06 0.02 -1.55", "W 4.72 0.92 0.00", "W -1.42 0.82 0.00", "W -3.15 3.63 0.00", "S -1.54 2.64 1.55", "S -1.54 2.64 -1.55", "W 0.00 3.61 0.00", "S 1.54 2.64 1.55", "S 1.54 2.64 -1.55", "W 3.15 3.63 0.00", "W -1.56 -4.54 0.00", "W -3.12 -1.80 0.00", "S -1.51 -2.66 1.55", "S -1.51 -2.66 -1.55", "W 1.56 -4.54 0.00", "W 0.00 -1.64 0.00", "S 1.51 -2.66 1.55", "S 1.51 -2.66 -1.55", "W -4.72 0.92 0.00", "S -3.06 0.02 1.55", "S -3.06 0.02 -1.55"], "landing_from_above": ["N 0.00 0.04 0.61", "W 3.16 -1.81 0.01", "W 1.65 0.90 0.04", "S 3.18 0.01 1.59", "S 3.16 0.00 -1.56", "W 4.78 0.91 0.00", "W -1.65 0.91 0.04", "W -3.17 3.66 0.00", "S -1.58 2.73 1.59", "S -1.59 2.69 -1.55", "W 0.00 3.63 0.01", "S 1.58 2.73 1.58", "S 1.59 2.69 -1.55", "W 3.17 3.66 0.00", "W -1.59 -4.57 -0.02", "W -3.16 -1.81 0.01", "S -1.54 -2.72 1.56", "S -1.57 -2.70 -1.57", "W 1.59 -4.57 -0.02", "W 0.00 -1.80 -0.01", "S 1.54 -2.72 1.56", "S 1.57 -2.71 -1.57", "W -4.78 0.91 0.00", "S -3.19 0.01 1.60", "S -3.16 0.00 -1.56"], "top_of_the_path": ["N -0.05 0.04 0.00", "W 3.15 -1.82 0.00", "W 1.65 0.93 0.00", "S 3.17 0.01 1.57", "S 3.16 0.01 -1.57", "W 4.79 0.91 0.00", "W -1.74 1.00 0.00", "W -3.18 3.70 0.00", "S -1.60 2.75 1.59", "S -1.60 2.75 -1.59", "W 0.00 3.63 0.00", "S 1.59 2.71 1.57", "S 1.59 2.70 -1.57", "W 3.17 3.67 0.00", "W -1.59 -4.58 0.00", "W -3.15 -1.82 0.00", "S -1.55 -2.73 1.57", "S -1.55 -2.73 -1.57", "W 1.60 -4.60 0.00", "W 0.02 -1.88 0.00", "S 1.57 -2.75 1.57", "S 1.57 -2.75 -1.57", "W -4.79 0.91 0.00", "S -3.18 0.01 1.59", "S -3.18 0.01 -1.59"]}, "run_times": ["r²SCAN+rVV10 relaxations of the perfect sheet's unit in VASP, at eight lattice constants (3 atoms): 508 s on 32 vCPUs (AMD EPYC).", "r²SCAN+rVV10 relaxation in VASP, with any trials of other spin states, 6 runs (79 to 80 atoms): 313 to 6,013 s each on 32 vCPUs (AMD EPYC, Intel Xeon).", "a search for resting places and paths, by the learned potential PET-MAD-S 1.6 (80 atoms): 144 s on 8 vCPUs (Intel Xeon).", "r²SCAN+rVV10 relaxation of one image across its path, in VASP, 7 runs (80 atoms): 1,644 to 7,195 s each on 16 vCPUs (AMD EPYC, Intel Xeon).", "r²SCAN+rVV10 search for the lowest crossing of two spin states, in VASP (80 atoms): 14,082 s on 32 vCPUs (Intel Xeon).", "r²SCAN+rVV10 search for a saddle in VASP, with the guest's vibrations and any trials of other spin states there (80 atoms): 5,490 s on 32 vCPUs (AMD EPYC).", "single points in VASP, with any trials of other spin states, by r²SCAN+rVV10, rev-vdW-DF2, RPBE+D3(0), 3 runs (79 to 80 atoms): 3,102 to 15,680 s each on 16 vCPUs (AMD EPYC).", "single points in VASP, with any trials of other spin states, by r²SCAN+rVV10, HSE06+D3(BJ), 3 runs (79 to 80 atoms): 2,328 to 6,000 s each on 32 vCPUs (AMD EPYC, Intel Xeon).", "single points in VASP, with any trials of other spin states, by r²SCAN+rVV10 (79 atoms): 3,475 s on 16 vCPUs (AMD EPYC).", "the guest's vibrations by finite differences, in r²SCAN+rVV10, in VASP (80 atoms): 5,446 s on 16 vCPUs (AMD EPYC).", "single points in VASP, with any trials of other spin states, by r²SCAN+rVV10, rev-vdW-DF2, RPBE+D3(0), 2 runs (1 to 2 atoms): 347 to 728 s each on 8 vCPUs (AMD EPYC).", "single points in VASP, with any trials of other spin states, by r²SCAN+rVV10, HSE06+D3(BJ), 2 runs (1 to 2 atoms): 272 to 434 s each on 8 vCPUs (AMD EPYC).", "single points in VASP, with any trials of other spin states, by r²SCAN+rVV10 (1 atoms): 145 s on 8 vCPUs (AMD EPYC).", "r²SCAN+rVV10 relaxation in VASP, with any trials of other spin states (2 atoms): 235 s on 8 vCPUs (AMD EPYC)."]}